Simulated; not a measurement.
{"formula": "BaLaAuSeS2", "space_group": "Cmcm", "property": "dielectric response", "method": {"name": "r²SCAN perturbation theory for the field, and r²SCAN+rVV10 finite displacements for the vibrations, at 0 K", "program": "dft", "known_error": "In our tests against measurements, in r²SCAN, electronic permittivities over 5, in transition metals' compounds, were typically 16% too high (12 crystals), and static ones under 20 in those compounds were 13% off (10, mostly measured at room temperature)."}, "notes": ["The indices and the reflectance, at normal incidence, hold well below the gap and above the vibrations, and the polarisability is by Clausius and Mossotti's relation. A single permittivity is a mean over directions, and the single index and the reflectance follow from the mean electronic permittivity. The principal indices are listed lowest first, and the birefringence is their spread.", "Tensors have x along a and y in the plane of a and b, and a Born tensor is that of the atom at its site's listed position, with a row for each direction of the field.", "The listed frequencies are harmonic, at Γ and transverse, with each degenerate set given once. Stability away from Γ wasn't calculated.", "The values leave out spin–orbit coupling.", "The remaining notes are on the crystal's structure and ground state.", "The gap in r²SCAN+rVV10 is typically 20 to 30% too narrow, by our tests."], "values": {"static_permittivity": 16.5, "electronic_permittivity": 6.47, "ionic_permittivity": 10.0, "refractive_index": 2.54, "principal_refractive_indices": [2.418, 2.578, 2.63], "birefringence": 0.213, "reflectance_below_the_gap": 0.19, "electronic_polarisability_Å3_per_formula_unit": 24.9, "static_permittivity_tensor": [[18.5, 0, 0], [0, 12.1, 0], [0, 0, 18.9]], "electronic_permittivity_tensor": [[6.92, 0, 0], [0, 5.85, 0], [0, 0, 6.65]], "born_charges_e": [{"site": "Ba", "mean": 2.96, "tensor": [[2.82, 0, 0], [0, 3.67, 0], [0, 0, 2.38]]}, {"site": "La", "mean": 3.8, "tensor": [[4.41, 0, 0], [0, 2.26, 0.32], [0, 0.61, 4.73]]}, {"site": "Au", "mean": 0.6, "tensor": [[0.81, 0, 0], [0, 0.64, 0], [0, 0, 0.35]]}, {"site": "Se", "mean": -2.5, "tensor": [[-2.53, 0, 0], [0, -2.13, 0], [0, 0, -2.82]]}, {"site": "S", "mean": -2.43, "tensor": [[-2.76, 0, 0], [0, -2.21, 0.25], [0, 0.39, -2.32]]}], "infrared_active_frequencies_cm-1": [30, 37, 59, 61, 81, 96, 111, 127, 136, 160, 167, 171, 179, 217, 235, 260], "permittivity_that_each_adds": [0.65, 1.58, 0.01, 0.1, 0.0, 0.14, 1.08, 0.01, 1.62, 1.84, 0.48, 1.59, 0.34, 0.5, 0.08, 0.01], "other_optical_frequencies_cm-1": [27, 39, 50, 60, 61, 68, 90, 135, 151, 157, 162, 182, 186, 208, 226, 251, 258], "highest_polar_longitudinal_frequency_cm-1": 264}, "structure": {"cell": {"a": 4.231, "b": 13.939, "c": 10.941}, "sites": [["Ba", "4c", 0, 0.2414, 0.25], ["La", "4a", 0, 0, 0], ["Au", "4c", 0, 0.5334, 0.25], ["Se", "4c", 0, 0.9139, 0.25], ["S", "8f", 0, 0.3636, 0.5637]], "relaxed_in": "r²SCAN+rVV10", "starting_structure": "a calculated one from the Open Quantum Materials Database"}, "ground_state": {"method": "r²SCAN+rVV10", "program": "dft", "energy_above_hull_meV_per_atom": 44, "magnetic_order": "none"}, "notes_on_the_results": {"notes": ["Of the 10.0 that the ions add to the mean permittivity, 1.84 comes from the vibration at 160 cm⁻¹ (kinetic energy 45% La, 42% Se and 13% S), 1.62 from that at 136 cm⁻¹ (77% Se and 12% Ba) and 1.59 from that at 171 cm⁻¹ (75% S and 15% La). The lowest vibration that adds 0.1 or more is at 30 cm⁻¹ (64% Au, 19% La and 11% S), and adds 0.65. The polar vibrations' mean frequency, weighted by what each adds and taken over inverse squares, is 67 cm⁻¹.", "The lowest optical vibration's kinetic energy is 92% Au, and the highest one's 93% S.", "The structure's symmetry forbids piezoelectricity."]}, "run_times": {"this_property": ["r²SCAN+rVV10 finite-difference Γ-point phonons with their ground state (12 atoms, 81 k-points): 3.1 min on 16 vCPUs (Intel Xeon).", "r²SCAN DFPT permittivity and Born charges with their ground state (12 atoms, 81 k-points, further k-points of its own for the field's response): 28 s on 16 vCPUs (AMD EPYC).", "Together these used 57 vCPU-minutes."]}}